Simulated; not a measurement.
{"formula": "AgScF4", "space_group": "Cmmm", "property": "refractive index and optical absorption", "method": {"name": "r²SCAN by independent particles, moved to HSE06's gap, without excitons, local fields, phonons or spin–orbit coupling", "program": "dft", "known_error": "In our tests on 54 crystals with direct gaps over 1.2 eV, it missed the refractive index measured below the gap by 3% on average, while Abbe numbers were about a quarter too high, and absorption near the edge was often only half the measured."}, "notes": ["The onsets rest on HSE06's gap, which is too narrow in such halides, and leave out excitons, which lower a real edge and so take back part of that error. In our tests on five, that gap lay from 1.5 eV under the measured edge of absorption to 0.3 above it.", "The remaining notes are on the crystal's structure and ground state.", "r²SCAN puts Cu's and Ag's filled d levels too high, so such a compound's gap is typically 1 to 2 eV too narrow, and can close."], "caution": "Some of these results are doubtful; see the notes after them.", "values": {"refractive_index_at_long_wavelengths": 1.54, "electronic_permittivity": 2.38, "refractive_index_at_589_nm": 1.56, "refractive_index_at_589_nm_by_polarisation": {"along a": 1.6, "along b": 1.51, "along c": 1.56}, "birefringence_at_long_wavelengths": 0.082, "birefringence_at_589_nm": 0.089, "abbe_number": 55, "onset_of_direct_absorption_at_1_per_μm_eV": 5.49, "onset_above_band_gap_eV": 0.89, "onset_of_direct_absorption_at_10_per_μm_eV": 6.19, "direct_absorption_at_589_nm_per_μm": 0, "efficiency_of_an_ideal_solar_cell_0.5_μm_thick_by_direct_absorption_percent": 0.0}, "structure": {"cell": {"a": 7.469, "b": 7.647, "c": 3.251}, "sites": [["Ag", "2a", 0, 0, 0], ["Sc", "2c", 0.5, 0, 0.5], ["F", "4h", 0.2371, 0, 0.5], ["F", "4i", 0, 0.3325, 0]], "relaxed_in": "r²SCAN", "starting_structure": "a calculated one from the Alexandria database"}, "ground_state": {"method": "r²SCAN", "program": "dft", "energy_above_hull_meV_per_atom": 75, "magnetic_order": "none"}, "notes_on_the_results": {"notes": ["Every transition is moved up by 1.56 eV, which makes the least direct gap 4.80 eV, as in HSE06. The band gap in HSE06 is 4.60 eV, and without phonons nothing is absorbed between the two.", "The transition across r²SCAN's least direct gap, at Γ, is forbidden or nearly so: its Kane energy 2|p|²/m is under 0.01 eV. No transition at that point up to 3.0 eV higher has a mean Kane energy of 1 eV.", "Direct absorption that is under 1 per μm, but can still matter in a thick piece, begins at the least direct gap of 4.80 eV.", "Some polarisation reaches 1 per μm at 5.33 eV, and at 5.94 eV all of them do, a spread of 0.61 eV. By axis, it is first reached at 5.33 eV along a, 5.59 eV along b and 5.94 eV along c.", "Up to 12 eV, the mean ε₂, smoothed by 0.1 eV, has peaks of 1.1 at 6.4 eV, 0.78 at 7.1 eV, 3.1 at 9.9 eV and 2.1 at 11.1 eV.", "Spin–orbit coupling, which is left out, narrows the band gap by 0.09 eV, and may move the onsets by as much."]}, "run_times": {"this_property": ["HSE06 single point with band energies (6 atoms, 54 k-points, bands at 4 k-points): 7 s on 16 vCPUs (Intel Xeon).", "r²SCAN single point with independent-particle optics (6 atoms, 168 k-points, 84-point k-mesh for the optics, 54 bands, k·p interpolation between the k-points): 33 s on 4 vCPUs (Intel Xeon).", "r²SCAN single point with independent-particle optics (6 atoms, 168 k-points, 1 k-point for the optics, 16 empty bands): 10 s on 4 vCPUs (Intel Xeon).", "Together these used 4.7 vCPU-minutes."]}}